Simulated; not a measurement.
{"formula": "Sc4ZnIn3", "space_group": "P4/mmm", "property": "magnetic moments under pressure", "method": {"name": "r²SCAN, from cells of slightly less and more volume with the shape and atoms relaxed, at 0 K", "program": "dft", "known_error": "In our tests of r²SCAN on three strongly magnetic metals, the net moment's fall with pressure was within 12% of the measured one in two of them, but three times too small in YFe₂, and in 29 crystals whose d ln m/d ln V was 1 or more, another meta-GGA found no magnetic order in half, and typically differed by a factor of two in the rest."}, "caution": "The crystal's structure or ground state is in some doubt; see the notes after the results.", "values": {"log_moment_slope_with_log_volume": 0.63, "hydrostatic_bulk_modulus_GPa": 74.4}, "structure": {"cell": {"a": 3.328, "c": 15.423}, "sites": [["Sc", "2g", 0, 0, 0.1066], ["Sc", "2g", 0, 0, 0.3674], ["Zn", "1c", 0.5, 0.5, 0], ["In", "1d", 0.5, 0.5, 0.5], ["In", "2h", 0.5, 0.5, 0.2356]], "relaxed_in": "r²SCAN", "starting_structure": "a calculated one from the Alexandria database"}, "ground_state": {"method": "r²SCAN", "program": "dft", "energy_above_hull_meV_per_atom": 10, "magnetic_order": "antiferromagnetic"}, "notes_on_the_results": {"notes": ["With 2% less and more volume (steps of 0.02 in ln V), and the shape and atoms relaxed, in the same magnetic order, the pressure changes by +1.55 and −1.43 GPa, which is a bulk modulus of 74.4 GPa. Each 1% of volume changes a by 0.31% and c by 0.39%.", "The integral of the spin density's size, which is 0.23 μB per atom, changes by −1.21% when squeezed and by +1.30% when stretched, so d ln m/d ln V is 0.63.", "The remaining notes are on the crystal's structure and ground state.", "DFT often gives a metal weak moments that the real one lacks, so this one's may not be real."]}, "run_times": {"this_property": ["r²SCAN relaxation in a fixed cell, 7 runs (8 atoms, 512 k-points, spin-polarised): from 19 s (1 step) to 40 s (4 steps) on 16 vCPUs, summing to 3.4 min."]}}